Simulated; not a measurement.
{"formula": "CsSCN", "space_group": "Pnma", "property": "relaxed structure and ground state", "method": {"name": "vdW-DF2", "program": "VASP 6.6.1", "in_general": "The crystal is relaxed with density functional theory in VASP, a plane-wave PAW code, using vdW-DF2, a nonlocal van der Waals functional, with spin. DFT starts from a learned potential's guess (PET-MAD or PET-OMat) where that lies near the starting structure, and from the starting structure too where the guess goes far. A few collinear magnetic orders are tried wherever a moment survives, and the relaxation keeps the starting symmetry unless such an order lowers it. All this is at 0 K, for perfectly ordered crystals, without zero-point energy, spin–orbit coupling or a Hubbard U. VASP gives the energies, forces and stresses, and our own optimiser moves the atoms and the cell, with the stress corrected for the finite cutoff."}, "structure": {"cell": {"a": 8.206, "b": 6.381, "c": 8.45}, "sites": [["Cs", "4c", 0.1712, 0.25, 0.1081], ["C", "4c", 0.1713, 0.25, 0.5594], ["N", "4c", 0.2845, 0.25, 0.472], ["S", "4c", 0.0171, 0.25, 0.685]], "relaxed_in": "vdW-DF2", "starting_structure": "a calculated one from the Materials Project", "before_relaxation": {"space_group": "Pnma", "cell": {"a": 8.129, "b": 6.44, "c": 8.51}, "sites": [["Cs", "4c", 0.1805, 0.25, 0.1048], ["C", "4c", 0.1735, 0.25, 0.5589], ["N", "4c", 0.285, 0.25, 0.4678], ["S", "4c", 0.0241, 0.25, 0.6874]]}}, "values": {"volume_Å3_per_atom": 27.65, "density_g_per_cm3": 2.87, "formation_energy_eV_per_atom": -0.623, "band_gap_eV": 4.1, "least_direct_gap_eV": 4.16, "magnetic_order": "none"}, "notes_on_the_results": {"notes": ["Relaxed CsSCN: space group Pnma, 16 atoms in the primitive cell, 27.65 Å³ per atom, 2.87 g/cm³", "Neighbours: Cs has 4 N (1 at 3.21, 1 at 3.25 and 2 at 3.41 Å), 3 C (2 at 3.47 and 1 at 3.81 Å) and 4 S (1 at 3.77, 1 at 3.79 and 2 at 3.95 Å) [2 more S at 4.14 Å]. C has 1 N at 1.19 Å, 1 S at 1.65 Å (N–C–S 179°) and 2 Cs at 3.47 Å. N has 1 C at 1.19 Å and 4 Cs (1 at 3.21, 1 at 3.25 and 2 at 3.41 Å). S has 1 C at 1.65 Å and 4 Cs (1 at 3.77, 1 at 3.79 and 2 at 3.95 Å).", "Formation energy: −0.623 eV per atom, from bcc Cs (space group Im-3m), graphite (space group P6_3/mmc), N₂ molecules and orthorhombic S₈ (space group Fddd).", "Magnetism: no moments survive from a start with parallel spins.", "Band gap (vdW-DF2): 4.10 eV, indirect, from the zone-boundary point k = (0, 0.5, 0.5) to Γ. The least direct gap is 4.16 eV, at Γ. Here k is in the reciprocal axes of the conventional cell."]}, "run_times": {"this_calculation": ["VASP, vdW-DF2 single point, 2 runs (16 atoms): 59 s (3×3×3 k-mesh, spin-polarised, light settings) and 83 s (54 k-points) on 32 vCPUs (Intel Xeon).", "The learned potential PET-OMat, finite-difference Hessian to precondition DFT's relaxation (16 atoms): 10 s on 4 vCPUs (Intel Xeon).", "VASP, vdW-DF2 relaxation (16 atoms, 3×3×3 k-mesh, 10 steps): 6.2 min on 32 vCPUs (Intel Xeon).", "VASP, vdW-DF2 single point with band energies (16 atoms, 24 k-points, bands at 86 k-points): 2.3 min on 32 vCPUs (Intel Xeon).", "Together these used 5.8 vCPU-hours."]}}